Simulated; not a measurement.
{"series": "Monolayers with Pd on the site of a cation", "what_changes": "the host", "about": "These values are gathered from the members' own records, and the series may have further members that aren't given here. A pair of members is compared in the methods that have both. The methods disagree on it if two put it in opposite orders, each by more than any stated margin, and it's otherwise too close to tell if one is within that margin. Signs are counted likewise. A percentage is null where the mean size is within the margin. Agreement between methods doesn't show that they're right.", "quantities": [{"quantity": "the neutral defect's formation energy, with every element from its own phase, in eV", "methods_and_checks": ["Plane-wave DFT, of single defects or pairs in free-standing monolayers, in cells of 72 to 252 sites at Γ, with no spin–orbit coupling. Each charge's lowest shape and spin was searched for, and charged cells are corrected to a lone defect. HSE06, r²SCAN+rVV10 and rev-vdW-DF2 are relaxed on their own lattices. The screened hybrid, whose exact exchange follows the sheet's screening, is a single point on HSE06's structure. X_Y is X on a site of Y, v a vacancy, ad an adatom and i an interstitial. The levels missed their lab check, by about 15% of the gap against 12 that were measured on substrates, and ordered those no better than chance. HSE06's type of doping was right in 24 of 26 cases. No formation energy was checked against a measurement."], "members": [{"member": "Pd_Mo in MoS₂", "note": "Its reservoir is a metal that HSE06 suits poorly.", "HSE06": 5.36, "r²SCAN+rVV10": 5.14, "rev-vdW-DF2": 5.0}, {"member": "Pd_W in WS₂", "note": "Its reservoir is a metal that HSE06 suits poorly.", "HSE06": 5.14, "r²SCAN+rVV10": 4.93, "rev-vdW-DF2": 4.78}, {"member": "Pd_W in WSe₂", "note": "Its reservoir is a metal that HSE06 suits poorly.", "HSE06": 3.74, "r²SCAN+rVV10": 3.6, "rev-vdW-DF2": 3.5}, {"member": "Pd_Mo in MoSe₂", "note": "Its reservoir is a metal that HSE06 suits poorly.", "HSE06": 4.07, "r²SCAN+rVV10": 3.97, "rev-vdW-DF2": 3.87}, {"member": "Pd_Mo in MoTe₂", "note": "Its reservoir is a metal that HSE06 suits poorly.", "HSE06": 1.85, "r²SCAN+rVV10": 2.09, "rev-vdW-DF2": 2.14}, {"member": "Pd_B in h-BN", "note": "Its reservoir is a metal that HSE06 suits poorly. The defect bends or strains the whole cell, so its energies depend on the cell's size, and a substrate would change them.", "HSE06": 8.32, "r²SCAN+rVV10": 8.55, "rev-vdW-DF2": 8.22}, {"member": "Pd_In in InSe", "note": "Its reservoir is a metal that HSE06 suits poorly.", "HSE06": 1.89, "r²SCAN+rVV10": 2.25, "rev-vdW-DF2": 1.95}, {"member": "Pd_Hf in HfS₂", "note": "Its reservoir is a metal that HSE06 suits poorly.", "HSE06": 5.27, "r²SCAN+rVV10": 5.34, "rev-vdW-DF2": 4.82}, {"member": "Pd_Zr in ZrS₂", "note": "Its reservoir is a metal that HSE06 suits poorly.", "HSE06": 5.4, "r²SCAN+rVV10": 5.49, "rev-vdW-DF2": 4.97}, {"member": "Pd_Hf in HfSe₂", "note": "Its reservoir is a metal that HSE06 suits poorly.", "HSE06": 4.2, "r²SCAN+rVV10": 4.31, "rev-vdW-DF2": 3.78}, {"member": "Pd_Zr in ZrSe₂", "note": "Its reservoir is a metal that HSE06 suits poorly.", "HSE06": 4.39, "r²SCAN+rVV10": 4.55, "rev-vdW-DF2": 4.0}, {"member": "Pd_Pt in PtSe₂", "note": "Its reservoir is a metal that HSE06 suits poorly.", "HSE06": 0.63, "r²SCAN+rVV10": 0.47, "rev-vdW-DF2": 0.39}, {"member": "Pd_Pt in PtS₂", "note": "Its reservoir is a metal that HSE06 suits poorly.", "HSE06": 0.8, "r²SCAN+rVV10": 0.6, "rev-vdW-DF2": 0.52}, {"member": "Pd_Sn in SnS₂", "note": "Its reservoir is a metal that HSE06 suits poorly.", "HSE06": 0.54, "r²SCAN+rVV10": 0.68, "rev-vdW-DF2": 0.39}], "agreement": {"margin": 0.1, "all methods": {"on_each_member's_sign": {"agree": 14, "disagree": 0}, "on_each_pair's_order": {"agree": 84, "disagree": 2, "too_close_to_tell": 5}}, "r²SCAN+rVV10 against HSE06": {"on_each_member's_sign": {"agree": 14, "disagree": 0}, "on_each_pair's_order": {"agree": 86, "disagree": 0, "too_close_to_tell": 5}, "mean_difference": 0.0264, "mean_absolute_difference_as_percent_of_the_mean_size": 4.7, "mean_absolute_difference_in_changes_between_members_as_percent_of_their_mean_size": 8.7}, "rev-vdW-DF2 against HSE06": {"on_each_member's_sign": {"agree": 14, "disagree": 0}, "on_each_pair's_order": {"agree": 85, "disagree": 0, "too_close_to_tell": 6}, "mean_difference": -0.234, "mean_absolute_difference_as_percent_of_the_mean_size": 7.7, "mean_absolute_difference_in_changes_between_members_as_percent_of_their_mean_size": 8.8}}}, {"quantity": "the (+1/0) level, in eV above the middle of each method's own gap", "methods_and_checks": ["Plane-wave DFT, of single defects or pairs in free-standing monolayers, in cells of 72 to 252 sites at Γ, with no spin–orbit coupling. Each charge's lowest shape and spin was searched for, and charged cells are corrected to a lone defect. HSE06, r²SCAN+rVV10 and rev-vdW-DF2 are relaxed on their own lattices. The screened hybrid, whose exact exchange follows the sheet's screening, is a single point on HSE06's structure. X_Y is X on a site of Y, v a vacancy, ad an adatom and i an interstitial. The levels missed their lab check, by about 15% of the gap against 12 that were measured on substrates, and ordered those no better than chance. HSE06's type of doping was right in 24 of 26 cases. No formation energy was checked against a measurement."], "members": [{"member": "Pd_Mo in MoS₂", "note": "HSE06's gap is 2.22 eV.", "HSE06": -0.59, "screened hybrid": -0.57, "r²SCAN+rVV10": -0.59, "rev-vdW-DF2": -0.6}, {"member": "Pd_W in WS₂", "note": "HSE06's gap is 2.36 eV.", "HSE06": -0.69, "screened hybrid": -0.68, "r²SCAN+rVV10": -0.67, "rev-vdW-DF2": -0.71}, {"member": "Pd_W in WSe₂", "note": "HSE06's gap is 2.08 eV.", "HSE06": -0.72, "screened hybrid": -0.7, "r²SCAN+rVV10": -0.68, "rev-vdW-DF2": -0.69}, {"member": "Pd_Mo in MoSe₂", "note": "HSE06's gap is 1.98 eV.", "HSE06": -0.54, "screened hybrid": -0.54, "r²SCAN+rVV10": -0.57, "rev-vdW-DF2": -0.64}, {"member": "Pd_Mo in MoTe₂", "note": "HSE06's gap is 1.57 eV.", "HSE06": -0.49, "screened hybrid": -0.37, "r²SCAN+rVV10": -0.34, "rev-vdW-DF2": -0.36}, {"member": "Pd_B in h-BN", "note": "HSE06's gap is 5.67 eV.", "HSE06": -2.43, "screened hybrid": -2.33, "r²SCAN+rVV10": -2.51, "rev-vdW-DF2": -2.23}, {"member": "Pd_In in InSe", "note": "HSE06's gap is 2.27 eV.", "HSE06": -0.78, "screened hybrid": -0.95, "r²SCAN+rVV10": -1.01, "rev-vdW-DF2": -0.75}, {"member": "Pd_Hf in HfS₂", "note": "HSE06's gap is 2.18 eV. In HSE06 and the screened hybrid the perfect sheet's own level for trapped holes is deeper than this one or within 0.2 eV of it, so in this step the defect holds them little better, if at all. At the charge +1 the carrier is lower when spread over the cell in HSE06 and r²SCAN+rVV10, where a higher state that holds it is counted. In HSE06 the charge +1 is never the lowest (negative U).", "HSE06": -1.54, "screened hybrid": -1.73, "r²SCAN+rVV10": -1.88, "rev-vdW-DF2": -1.74}, {"member": "Pd_Zr in ZrS₂", "note": "HSE06's gap is 2.05 eV. In HSE06 and the screened hybrid the perfect sheet's own level for trapped holes is deeper than this one or within 0.2 eV of it, so in this step the defect holds them little better, if at all. At the charge +1 the carrier is lower when spread over the cell in r²SCAN+rVV10, where a higher state that holds it is counted. In HSE06 the charge +1 is never the lowest (negative U).", "HSE06": -1.16, "screened hybrid": -1.36, "r²SCAN+rVV10": -1.47, "rev-vdW-DF2": -1.39}, {"member": "Pd_Hf in HfSe₂", "note": "No such level was found in or near the gap."}, {"member": "Pd_Zr in ZrSe₂", "note": "No such level was found in or near the gap."}, {"member": "Pd_Pt in PtSe₂", "note": "No such level was found in or near the gap."}, {"member": "Pd_Pt in PtS₂", "note": "No such level was found in or near the gap."}, {"member": "Pd_Sn in SnS₂", "note": "HSE06's gap is 2.52 eV. In HSE06 and the screened hybrid the perfect sheet's own level for trapped holes is deeper than this one or within 0.2 eV of it, so in this step the defect holds them little better, if at all. At the charge +1 the carrier is lower when spread over the cell in r²SCAN+rVV10, where a higher state that holds it is counted. In HSE06 the charge +1 is never the lowest (negative U).", "HSE06": -1.38, "screened hybrid": -1.58, "r²SCAN+rVV10": -1.85, "rev-vdW-DF2": -1.61}], "agreement": {"margin": 0.1, "all methods": {"on_each_member's_sign": {"agree": 10, "disagree": 0}, "on_each_pair's_order": {"agree": 34, "disagree": 0, "too_close_to_tell": 11}}, "screened hybrid against HSE06": {"on_each_member's_sign": {"agree": 10, "disagree": 0}, "on_each_pair's_order": {"agree": 38, "disagree": 0, "too_close_to_tell": 7}, "mean_difference": -0.049, "mean_absolute_difference_as_percent_of_the_mean_size": 10.0, "mean_absolute_difference_in_changes_between_members_as_percent_of_their_mean_size": 22.1}, "r²SCAN+rVV10 against HSE06": {"on_each_member's_sign": {"agree": 10, "disagree": 0}, "on_each_pair's_order": {"agree": 35, "disagree": 0, "too_close_to_tell": 10}, "mean_difference": -0.125, "mean_absolute_difference_as_percent_of_the_mean_size": 16.2, "mean_absolute_difference_in_changes_between_members_as_percent_of_their_mean_size": 35.6}, "rev-vdW-DF2 against HSE06": {"on_each_member's_sign": {"agree": 10, "disagree": 0}, "on_each_pair's_order": {"agree": 35, "disagree": 0, "too_close_to_tell": 10}, "mean_difference": -0.04, "mean_absolute_difference_as_percent_of_the_mean_size": 11.4, "mean_absolute_difference_in_changes_between_members_as_percent_of_their_mean_size": 26.6}}}, {"quantity": "the (0/-1) level, in eV above the middle of each method's own gap", "methods_and_checks": ["Plane-wave DFT, of single defects or pairs in free-standing monolayers, in cells of 72 to 252 sites at Γ, with no spin–orbit coupling. Each charge's lowest shape and spin was searched for, and charged cells are corrected to a lone defect. HSE06, r²SCAN+rVV10 and rev-vdW-DF2 are relaxed on their own lattices. The screened hybrid, whose exact exchange follows the sheet's screening, is a single point on HSE06's structure. X_Y is X on a site of Y, v a vacancy, ad an adatom and i an interstitial. The levels missed their lab check, by about 15% of the gap against 12 that were measured on substrates, and ordered those no better than chance. HSE06's type of doping was right in 24 of 26 cases. No formation energy was checked against a measurement."], "members": [{"member": "Pd_Mo in MoS₂", "note": "HSE06's gap is 2.22 eV.", "HSE06": 0.5, "screened hybrid": 0.53, "r²SCAN+rVV10": 0.48, "rev-vdW-DF2": 0.48}, {"member": "Pd_W in WS₂", "note": "HSE06's gap is 2.36 eV.", "HSE06": 0.44, "screened hybrid": 0.46, "r²SCAN+rVV10": 0.44, "rev-vdW-DF2": 0.44}, {"member": "Pd_W in WSe₂", "note": "HSE06's gap is 2.08 eV.", "HSE06": 0.34, "screened hybrid": 0.36, "r²SCAN+rVV10": 0.34, "rev-vdW-DF2": 0.3}, {"member": "Pd_Mo in MoSe₂", "note": "HSE06's gap is 1.98 eV.", "HSE06": 0.35, "screened hybrid": 0.4, "r²SCAN+rVV10": 0.38, "rev-vdW-DF2": 0.31}, {"member": "Pd_Mo in MoTe₂", "note": "HSE06's gap is 1.57 eV.", "HSE06": 0.23, "screened hybrid": 0.28, "r²SCAN+rVV10": 0.27, "rev-vdW-DF2": 0.26}, {"member": "Pd_B in h-BN", "note": "HSE06's gap is 5.67 eV.", "HSE06": 0.4, "screened hybrid": 0.51, "r²SCAN+rVV10": 0.23, "rev-vdW-DF2": 0.51}, {"member": "Pd_In in InSe", "note": "HSE06's gap is 2.27 eV.", "HSE06": 0.24, "screened hybrid": 0.24, "r²SCAN+rVV10": 0.23, "rev-vdW-DF2": 0.35}, {"member": "Pd_Hf in HfS₂", "note": "HSE06's gap is 2.18 eV.", "HSE06": 0.4, "screened hybrid": 0.35, "r²SCAN+rVV10": 0.39, "rev-vdW-DF2": 0.42}, {"member": "Pd_Zr in ZrS₂", "note": "HSE06's gap is 2.05 eV.", "HSE06": 0.45, "screened hybrid": 0.41, "r²SCAN+rVV10": 0.46, "rev-vdW-DF2": 0.47}, {"member": "Pd_Hf in HfSe₂", "note": "HSE06's gap is 1.36 eV.", "HSE06": 0.24, "screened hybrid": 0.2, "r²SCAN+rVV10": 0.24, "rev-vdW-DF2": 0.25}, {"member": "Pd_Zr in ZrSe₂", "note": "HSE06's gap is 1.21 eV.", "HSE06": 0.28, "screened hybrid": 0.26, "r²SCAN+rVV10": 0.3, "rev-vdW-DF2": 0.27}, {"member": "Pd_Pt in PtSe₂", "note": "HSE06's gap is 1.98 eV.", "HSE06": 0.89, "screened hybrid": 0.94, "r²SCAN+rVV10": 0.91, "rev-vdW-DF2": 0.9}, {"member": "Pd_Pt in PtS₂", "note": "HSE06's gap is 2.69 eV.", "HSE06": 1.08, "screened hybrid": 1.1, "r²SCAN+rVV10": 1.1, "rev-vdW-DF2": 1.1}, {"member": "Pd_Sn in SnS₂", "note": "HSE06's gap is 2.52 eV.", "HSE06": 1.1, "screened hybrid": 1.08, "r²SCAN+rVV10": 1.14}], "agreement": {"margin": 0.1, "all methods": {"on_each_member's_sign": {"agree": 14, "disagree": 0}, "on_each_pair's_order": {"agree": 48, "disagree": 3, "too_close_to_tell": 40}}, "screened hybrid against HSE06": {"on_each_member's_sign": {"agree": 14, "disagree": 0}, "on_each_pair's_order": {"agree": 58, "disagree": 0, "too_close_to_tell": 33}, "mean_difference": 0.0129, "mean_absolute_difference_as_percent_of_the_mean_size": 7.5, "mean_absolute_difference_in_changes_between_members_as_percent_of_their_mean_size": 16.3}, "r²SCAN+rVV10 against HSE06": {"on_each_member's_sign": {"agree": 14, "disagree": 0}, "on_each_pair's_order": {"agree": 55, "disagree": 0, "too_close_to_tell": 36}, "mean_difference": -0.00214, "mean_absolute_difference_as_percent_of_the_mean_size": 5.6, "mean_absolute_difference_in_changes_between_members_as_percent_of_their_mean_size": 14.4}, "rev-vdW-DF2 against HSE06": {"on_each_member's_sign": {"agree": 13, "disagree": 0}, "on_each_pair's_order": {"agree": 44, "disagree": 0, "too_close_to_tell": 34}, "mean_difference": 0.0169, "mean_absolute_difference_as_percent_of_the_mean_size": 7.5, "mean_absolute_difference_in_changes_between_members_as_percent_of_their_mean_size": 19.6}}}]}